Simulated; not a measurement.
{"formula": "Li3BN2", "space_group": "P4_2/mnm", "property": "infrared spectrum", "method": {"name": "r²SCAN, from the harmonic vibrations at Γ and the Born charges", "program": "dft", "known_error": "In our tests of r²SCAN on 200 measured infrared and Raman lines of 41 crystals, half of the frequencies were within 1.6% and nine in ten within 7%, soft ones worst, but no intensity was compared with a measurement."}, "notes": ["Only a few kinds of bond are examined in naming a mode's motion, so it may also stretch others.", "The lines are at their harmonic, transverse frequencies. Stability away from Γ wasn't calculated. Intensities are areas, averaged over directions and for a mole of the formula as it's written. A relative one has the largest as 100, and is null where symmetry forbids the line. Brackets give the direction of the field that is absorbed. Only the main shares of the kinetic energy are given.", "The remaining notes are on the crystal's structure and ground state.", "The gap in r²SCAN is typically 20 to 30% too narrow, by our tests."], "structure": {"cell": {"a": 4.631, "c": 5.183}, "sites": [["Li", "2a", 0, 0, 0], ["Li", "4d", 0, 0.5, 0.25], ["B", "2b", 0, 0, 0.5], ["N", "4f", 0.2956, 0.2956, 0]], "relaxed_in": "r²SCAN", "starting_structure": "a measured one from the Crystallography Open Database"}, "values": {"infrared_active_lines": 10, "strongest_line_cm-1": 1724, "its_intensity_km_per_mol": 1989, "total_intensity_km_per_mol": 4314, "highest_polar_longitudinal_frequency_cm-1": 1797, "lines": [{"frequency_cm-1": 99, "symmetry": "B1u", "relative_intensity": null, "raman_active": false, "kinetic_energy": "Li 91%"}, {"frequency_cm-1": 138, "symmetry": "A2u (∥ c)", "relative_intensity": 25, "raman_active": false, "kinetic_energy": "Li 82%, N 18%"}, {"frequency_cm-1": 172, "symmetry": "Eu (⊥ c)", "relative_intensity": 12, "raman_active": false, "kinetic_energy": "Li 93%"}, {"frequency_cm-1": 260, "symmetry": "Eu (⊥ c)", "relative_intensity": 2, "raman_active": false, "kinetic_energy": "N 61%, B 32%", "motion": "shifts BN₂ groups"}, {"frequency_cm-1": 283, "symmetry": "Eg", "relative_intensity": null, "raman_active": true, "kinetic_energy": "N 99%", "motion": "turns BN₂ groups"}, {"frequency_cm-1": 336, "symmetry": "B1u", "relative_intensity": null, "raman_active": false, "kinetic_energy": "N 60%, B 37%", "motion": "shifts BN₂ groups"}, {"frequency_cm-1": 345, "symmetry": "A1u", "relative_intensity": null, "raman_active": false, "kinetic_energy": "Li 100%"}, {"frequency_cm-1": 369, "symmetry": "B1g", "relative_intensity": null, "raman_active": true, "kinetic_energy": "N 100%", "motion": "turns BN₂ groups"}, {"frequency_cm-1": 377, "symmetry": "Eg", "relative_intensity": null, "raman_active": true, "kinetic_energy": "Li 100%"}, {"frequency_cm-1": 400, "symmetry": "A2u (∥ c)", "relative_intensity": 16, "raman_active": false, "kinetic_energy": "Li 78%"}, {"frequency_cm-1": 403, "symmetry": "Eg", "relative_intensity": null, "raman_active": true, "kinetic_energy": "Li 99%"}, {"frequency_cm-1": 431, "symmetry": "A2g", "relative_intensity": null, "raman_active": false, "kinetic_energy": "N 100%", "motion": "turns BN₂ groups"}, {"frequency_cm-1": 442, "symmetry": "Eu (⊥ c)", "relative_intensity": 33, "raman_active": false, "kinetic_energy": "Li 77%, N 19%"}, {"frequency_cm-1": 476, "symmetry": "Eu (⊥ c)", "relative_intensity": 2, "raman_active": false, "kinetic_energy": "Li 91%"}, {"frequency_cm-1": 509, "symmetry": "B1g", "relative_intensity": null, "raman_active": true, "kinetic_energy": "Li 100%"}, {"frequency_cm-1": 573, "symmetry": "B2g", "relative_intensity": null, "raman_active": true, "kinetic_energy": "Li 100%"}, {"frequency_cm-1": 602, "symmetry": "Eu (⊥ c)", "relative_intensity": 0, "raman_active": false, "kinetic_energy": "B 45%, Li 30%, N 25%", "motion": "bends BN₂ groups"}, {"frequency_cm-1": 614, "symmetry": "B1u", "relative_intensity": null, "raman_active": false, "kinetic_energy": "B 63%, N 32%", "motion": "bends BN₂ groups"}, {"frequency_cm-1": 621, "symmetry": "A2u (∥ c)", "relative_intensity": 2, "raman_active": false, "kinetic_energy": "B 73%, N 22%", "motion": "bends BN₂ groups"}, {"frequency_cm-1": 643, "symmetry": "Eu (⊥ c)", "relative_intensity": 25, "raman_active": false, "kinetic_energy": "Li 66%, B 21%"}, {"frequency_cm-1": 1080, "symmetry": "A1g", "relative_intensity": null, "raman_active": true, "kinetic_energy": "N 100%", "motion": "stretches B–N symmetrically"}, {"frequency_cm-1": 1092, "symmetry": "B2g", "relative_intensity": null, "raman_active": true, "kinetic_energy": "N 100%", "motion": "stretches B–N symmetrically"}, {"frequency_cm-1": 1724, "symmetry": "Eu (⊥ c)", "relative_intensity": 100, "raman_active": false, "kinetic_energy": "B 72%, N 28%", "motion": "stretches B–N antisymmetrically"}]}, "ground_state": {"method": "r²SCAN", "program": "dft", "energy_above_hull_meV_per_atom": 0, "magnetic_order": "none"}, "notes_on_the_results": {"notes": ["By symmetry, the optical modes are A1g + 2B1g + 2B2g + 3Eg, seen in Raman spectra alone; 3A2u + 7Eu, seen in infrared spectra alone; and A1u + A2g + 3B1u, seen in neither.", "The Born charges, as means over directions and each element's atoms, are 1.01 for Li, 1.14 for B and −2.09 for N. A line's dipole needn't follow from the mean Born charges, since their principal values run from 0.88 to 1.45 for Li, from 0.06 to 3.20 for B and from −3.06 to −1.59 for N."]}, "run_times": {"this_property": ["r²SCAN DFPT Γ-point phonons, permittivity and Born charges with their ground state (12 atoms, 5×5×5 k-mesh, further k-points of its own for the field's response): 16 s on 16 vCPUs (AMD EPYC)."]}}